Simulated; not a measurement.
{"formula": "Cs2ZnSn3Se8", "space_group": "P2_12_12_1", "property": "relaxed structure and ground state", "method": {"name": "RPBE", "program": "dft", "in_general": "The crystal is relaxed with density functional theory in a plane-wave PAW code, using RPBE, a GGA functional, with spin. DFT starts from a learned potential's guess (PET-MAD or PET-OMat) where that lies near the starting structure, and from the starting structure too where the guess goes far. A few collinear magnetic orders are tried wherever a moment survives, and the relaxation keeps the starting symmetry unless such an order lowers it. All this is at 0 K, for perfectly ordered crystals, without zero-point energy, spin–orbit coupling, a Hubbard U or long-range dispersion forces."}, "values": {"volume_Å3_per_atom": 42.29, "density_g_per_cm3": 3.7, "formation_energy_eV_per_atom": -0.68, "band_gap_eV": 1.47, "least_direct_gap_eV": 1.47, "magnetic_order": "none"}, "structure": {"cell": {"a": 8.113, "b": 15.062, "c": 19.38}, "sites": [["Cs", "4a", 0.1857, 0.2139, 0.172], ["Cs", "4a", 0.2764, 0.1392, 0.5598], ["Zn", "4a", 0.0072, 1.0138, 0.3486], ["Sn", "4a", 0.0063, 0.4756, 0.6411], ["Sn", "4a", 0.2124, 0.4501, 0.9835], ["Sn", "4a", 0.2557, 0.468, 0.3147], ["Se", "4a", 0.0077, 0.0774, 0.9698], ["Se", "4a", -0.0013, 0.0928, 0.7581], ["Se", "4a", 0.0268, 0.9339, 0.2326], ["Se", "4a", 0.0215, 0.8976, 0.4418], ["Se", "4a", 0.2343, 0.6192, 0.1474], ["Se", "4a", 0.2037, 0.3712, 0.8626], ["Se", "4a", 0.2056, 0.6126, 0.9345], ["Se", "4a", 0.2486, 0.1214, 0.3585]], "relaxed_in": "RPBE", "starting_structure": "a measured one from the Crystallography Open Database", "before_relaxation": {"space_group": "P2_12_12_1", "cell": {"a": 7.815, "b": 12.653, "c": 18.375}, "sites": [["Cs", "4a", 0.2308, 0.1818, 0.1561], ["Cs", "4a", 0.2489, 0.1285, 0.5534], ["Zn", "4a", 0.015, 0.9987, 0.3469], ["Sn", "4a", 0.0018, 0.4866, 0.6508], ["Sn", "4a", 0.2285, 0.4298, 0.9851], ["Sn", "4a", 0.2385, 0.4483, 0.3186], ["Se", "4a", 0.0099, 0.1189, 0.9552], ["Se", "4a", 0.0125, 0.1146, 0.7405], ["Se", "4a", 0.0327, 0.8893, 0.2356], ["Se", "4a", 0.0377, 0.8777, 0.4527], ["Se", "4a", 0.2321, 0.62, 0.1561], ["Se", "4a", 0.2399, 0.357, 0.8555], ["Se", "4a", 0.2422, 0.6245, 0.9492], ["Se", "4a", 0.2482, 0.1313, 0.3517]]}}, "measured": ["The calculation began from the structure of COD 4001812 (Morris et al., Chemistry of Materials, 2013, doi:10.1021/cm401817r)."], "notes_on_the_results": {"notes": ["Relaxed Cs₂ZnSn₃Se₈: space group P2_12_12_1, 56 atoms in the primitive cell, 42.29 Å³ per atom, 3.70 g/cm³", "Neighbours: Cs1 has 8 Se at 3.91 to 4.66 Å [1 more Se at 4.93 Å]. Cs2 has 8 Se at 3.87 to 4.51 Å [1 more Se at 4.77 Å]. Zn has 4 Se (2 at 2.52 and 2 at 2.55 Å) [ZnSe₄ tetrahedron, angles 101 to 117°]. Sn1, Sn2 and Sn3 have 4 Se at 2.51 to 2.64 Å [SnSe₄ tetrahedron, angles 96 to 119°]. Se1 has 2 Sn at 2.59 and 2.64 Å (99° apart) and 2 Cs at 4.09 and 4.66 Å. Se2 and Se6 have 2 Sn at 2.59 to 2.63 Å (84 to 99° apart) and 2 Cs at 4.09 to 4.51 Å. Se3 has 1 Sn at 2.52 Å, 1 Zn at 2.55 Å (Sn–Se–Zn 100°) and 3 Cs (1 at 3.87, 1 at 4.17 and 1 at 4.56 Å). Se4 and Se5 have 1 Sn at 2.51 to 2.55 Å, 1 Zn at 2.52 Å (Sn–Se–Zn 99 to 107°) and 1 Cs at 3.92 to 4.02 Å. Se7 has 2 Sn at 2.63 and 2.64 Å (83° apart) and 3 Cs (1 at 3.93, 1 at 4.22 and 1 at 4.46 Å). Se8 has 1 Zn at 2.55 Å, 1 Sn at 2.55 Å (Zn–Se–Sn 105°) and 2 Cs at 3.91 and 3.92 Å. The shortest Sn–Sn distance is 3.51 Å and Zn–Sn 3.83 Å.", "DFT ends in this structure both from the starting structure and from a learned potential's guess.", "Formation energy: −0.680 eV per atom, from bcc Cs (space group Im-3m), hcp Zn (space group P6_3/mmc), grey Sn (space group Fd-3m) and trigonal Se (space group P3_121).", "Magnetism: no moments survive from a start with parallel spins.", "Band gap (RPBE): 1.47 eV, direct, at Γ. The valence bands are as high at the zone-boundary point k = (0, 0.5, 0), to within 0.01 eV. Here k is in the reciprocal axes of the conventional cell."]}, "run_times": {"this_calculation": ["The learned potential PET-MAD, first guess at the structure, which DFT may not use (56 atoms): 26 s on 4 vCPUs (AMD EPYC).", "RPBE single point, 2 runs (56 atoms, 6 k-points, spin-polarised): 37 to 58 s each on 16 vCPUs.", "RPBE relaxation, 5 runs (56 atoms): from 15 s (4 k-points, 2 steps) to 1.9 min (6 k-points, 12 steps) on 16 vCPUs, summing to 6.1 min.", "RPBE single point with band energies, 2 runs (56 atoms, 4 k-points): 1.9 min (bands at 27 k-points) and 5.1 min (bands at 69 k-points) on 16 vCPUs (AMD EPYC).", "Together these used 3.9 vCPU-hours."]}}